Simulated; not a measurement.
{"formula": "CaAgSbTe3", "space_group": "P2_1/m", "property": "point defect", "of": {"defect": "Li on Ca's site"}, "method": {"name": "r²SCAN+rVV10 supercell at one k-point, searched from several starting structures in PBEsol, corrected for its size, and set against HSE06's band edges", "program": "VASP 6.6.1, with our DFT code for the band edges and the permittivity, and pydefect 0.10.1 for the correction", "known_error": "Twenty-four acceptors' levels were 0.26 eV from measured ones on average, and mostly too deep; formation energies were 0.5 eV off for Schottky and Frenkel pairs, nearly all in halides, and a like calculation of neutral oxygen vacancies was 0.8 eV off."}, "notes": ["Charges from +1 to −1 were calculated, in a supercell of 48 atoms whose images lie 11.6 Å apart. There, at one mean-value k-point, away from Γ, VASP relaxed nine defect structures with PBEsol, and then, with r²SCAN+rVV10, the best at each charge that the defect held. A relaxation stops, often at its first step in the second functional, once it is predicted to gain under 4 meV more in the first or 8 meV in the second, and that gain is counted. One that runs out of steps may have up to 50 meV left. The size correction (after Kumagai and Oba) uses a static permittivity of 28 to 100 by axis.", "Only the nearest neighbours are listed, so longer bonds may be left out.", "The remaining notes are on the crystal's structure and ground state.", "r²SCAN+rVV10 puts Cu's and Ag's filled d levels too high, so such a compound's gap is typically 0.6 to 1.1 eV too narrow, and can close.", "With spin–orbit coupling a gap in r²SCAN+rVV10 is usually too narrow, so it needn't be nearer the real one than the gap without."], "caution": "Some of these results are doubtful; see the notes after them.", "values": {"host_band_gap_eV": 1.22, "stable_charges": [0, -1], "transition_levels": [{"charges": "0/-1", "above_valence_band_eV": 0.0, "below_conduction_band_eV": 1.21, "kind": "shallow acceptor"}], "formation_energy_with_fermi_level_at_valence_band_top_eV": {"0": 0.4, "-1": 0.41}, "formation_energy_with_fermi_level_in_mid_gap_eV": -0.2, "growth_for_these_energies": {"favours_the_defect": "most", "chemical_potentials_from_elements_at_0_K_eV": {"Li": -1.71, "Ca": -3.74}, "in_equilibrium_with": ["the phases into which the crystal would decompose, in its place", "solid Ag₂Te from the Materials Project", "solid CaTe from the Materials Project", "solid Sb₂Te₃ from the Materials Project", "solid Li₂Te from the Materials Project", "solid AgSb₆Te₁₀ (structure by analogy)"]}}, "structure": {"cell": {"a": 8.771, "b": 4.334, "c": 9.632, "beta": 102}, "sites": [["Ag", "2e", 0.0758, 0.25, 0.0797], ["Ca", "2e", 0.1802, 0.25, 0.7575], ["Sb", "2e", 0.6698, 0.25, 0.6532], ["Te", "2e", 0.0972, 0.25, 0.3831], ["Te", "2e", 0.5792, 0.25, 0.3379], ["Te", "2e", 0.7372, 0.25, 0.9901]], "relaxed_in": "r²SCAN+rVV10", "starting_structure": "a calculated one from the Alexandria database"}, "ground_state": {"method": "r²SCAN+rVV10", "program": "our DFT code", "energy_above_hull_meV_per_atom": 73, "magnetic_order": "none"}, "notes_on_the_results": {"notes": ["Aligned by the mean electrostatic potential, HSE06's valence-band top lies 0.26 eV below r²SCAN+rVV10's, and its conduction-band bottom 0.06 eV above r²SCAN+rVV10's, whose gap is 0.90 eV with the supercell's settings. These values leave out spin–orbit coupling, which narrows the ground state's gap by 0.22 eV. Unless it is said below, a deep level stays put while those edges move, so its depth changes by that edge's shift.", "The level (0/−1) is shallow: no deeper state of its hole was found by a search that began in PBEsol, and a hydrogen-like model with a calculated band mass of 0.52 free-electron masses binds it by under 0.01 eV.", "At a charge of −1, it has 3 Ag at 2.90 to 3.25 Å and 4 Te at 3.01 to 3.16 Å, where Ca had 7 Te at 3.22 to 3.53 Å and 3 Ag at 3.41 to 3.70 Å (of which 3 Te are now 3.72 to 3.93 Å away), and lies 0.6 Å off the site.", "These energies put the crystal 73 meV per atom above its competing phases of other formulas, so it is taken as level with them, which narrows the chemical potentials' range or fixes them.", "With the Fermi level less than 0.81 eV below the conduction-band bottom its energy is below zero, so it would form until it had pushed the Fermi level back. No growth is in equilibrium with so unstable a crystal. Its own atoms' chemical potentials are on average 0.07 eV higher than those that are used, and one element's may be many times that, which would shift the formation energies, but not the levels."]}, "run_times": {"this_property": ["Our DFT code, r²SCAN single point, 2 runs (12 atoms): 12 s (30 k-points) and 23 s (120 k-points) on 4 vCPUs (AMD EPYC).", "Our DFT code, r²SCAN single point with band energies (12 atoms, 72 k-points, bands at 92 k-points): 21 s on 16 vCPUs (AMD EPYC).", "Our DFT code, r²SCAN single point with band energies, 3 runs (12 atoms): from 26 s (72 k-points, bands at 21 k-points) to 33 s (70 k-points, bands at 4 k-points) on 4 vCPUs, summing to 88 s.", "Our DFT code, HSE06 single point with band energies (12 atoms, 48 k-points, bands at 4 k-points): 3.1 min on 16 vCPUs (AMD EPYC).", "Our DFT code, HSE06 single point (12 atoms, 48 k-points): 1.9 min on 16 vCPUs (AMD EPYC).", "Our DFT code, r²SCAN DFPT Γ-point phonons, permittivity and Born charges with their ground state (12 atoms, 72 k-points, 216-point k-mesh for the density and further k-points of its own for the field's response): 8.4 min on 16 vCPUs (Intel Xeon).", "pydefect, finite-size charge corrections, 7 runs: 2 to 3 s each on 4 vCPUs (Intel Xeon), summing to 15 s.", "Its runs, timed or not, include those on the perfect crystal, and any on an element, but not those behind its hull of competing phases."]}}